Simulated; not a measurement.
{"material": "amorphous SiO₂/largely crystalline HfO₂ with an oxide layer of 50% La and 50% Mo", "family": "dipole layers between amorphous silica and largely crystalline hafnia", "design": {"dopant": "La", "codopant": "Mo", "share": 50}, "added_cations_1e14_per_cm2": {"La": 3.63, "Mo": 3.63}, "method": "Learned potentials made this structure. NEP89 quenched the two films, and PET-MAD relaxed them, and then, with every mass set to 25 u, melted the middle of the stack at 5000 K, held it at 3200 K for 4.5 ps, cooled it to 1400 K in 9 ps and then to 100 K, and relaxed it. r²SCAN at 500 eV (PAW, Γ point, dipole correction) then relaxed it for up to 12 steps, towards 0.12 eV/Å. Atoms tagged 0 stayed where the potentials put them, and those tagged 2 moved as one body. The undoped stacks' and crystalline oxides' values were calculated beforehand in the DFT code, with the same PAW files. A threshold shift is the vacuum step of a blank, which is the same stack with a layer of HfO₂, less this stack's.", "check_against_measurements": "This method missed its check: for six elements, differences between mean shifts were 0.32 V off, where 0.25 was allowed and predicting no change gives 0.44. That supports a large change's direction, and not its size. The other quantities are unchecked. No measured shift was compared for Mo.", "limits": "There is no silicon channel, gate metal or fixed charge, and the layer was put at the interface by hand. The potentials have no explicit long-range electrostatics. PET-MAD's energies favour large dipoles more than r²SCAN's do, so it probably exaggerates differences between layers. The slab's free faces can set its gap. The melt's height is fixed by an assumed volume for each oxide, which the added thickness mostly repeats.", "note": "This is one small glass. Its step scatters from glass to glass by 0.6 to 1.2 V, depending on the layer, so only the mean of many is a prediction. A state's shares are as the DFT code divides it among the atoms, and another division would give other shares.", "zero_of_the_shifts": "The blank only adds HfO₂ to HfO₂, which should shift nothing, yet its vacuum step lies 0.26 ± 0.05 V from that of the stack with no layer, for an unknown cause. So the zero of these shifts is unsure by about that much, and those from the blank were mostly more negative than the measured ones.", "threshold_shift_of_all_cells_V": {"mean": -0.446, "standard_error": 0.066, "cells": 127, "mean_from_the_stack_with_no_layer": -0.179}, "r2SCAN": {"vacuum_step_hafnia_less_silica_eV": -1.565, "slab_gap_eV": 2.361, "highest_filled_state_shares": {"Si": 0.0, "O": 0.93, "Hf": 0.06, "La": 0.0, "Mo": 0.0}, "lowest_empty_state_shares": {"Si": 0.01, "O": 0.38, "Hf": 0.02, "La": 0.03, "Mo": 0.57}, "threshold_shift_V": 0.146, "largest_force_left_eV_per_angstrom": 1.759, "dopants": {"La": {"effective_coordination_number": 5.29, "oxygen_bond_angstrom": 2.418, "share_of_its_oxygens_on_Si": 0.35, "share_of_its_oxygens_on_Hf": 0.52}, "Mo": {"effective_coordination_number": 4.06, "oxygen_bond_angstrom": 1.794, "share_of_its_oxygens_on_Si": 0.18, "share_of_its_oxygens_on_Hf": 0.47}}, "Si_O_Si_bridges": 43, "oxygens_on_one_Si": 11, "O_O_bonds": 0}, "structure_from_the_learned_potentials": {"cell_angstrom": [10.5, 10.5, 30.0], "elements": "Si O O Si Si Si Si O O Si Si O Si O O O O O O Si O O Si O O O O Si O Si O Si O O O O O O Si O O O Si O Si O Si Si O Si O Si Si O O Si O O O O O O O Si O Si O O O O O O O O O Hf Hf Hf O O O Hf O Hf O Hf O Hf Hf Hf O O O Hf O O Hf Hf O O Hf Hf O O O Hf O O Hf O O Hf O O O O O Hf Hf O O Hf O O Hf O O Hf Hf O O O O O O O O O O O Hf O O O O O O O La O O O Mo O O La O Mo O O Mo O O La O La O O O Mo", "tags": "00011000001101010111011001100101111101110100111110001101111001001010101012121222221222212211211211212121112211121121212211221222211121121121112211111111111111111111111111", "positions_angstrom": [[0.76, 0.581, 5.843], [4.452, 4.374, 8.009], [8.65, 3.185, 6.732], [10.13, 3.981, 13.041], [9.498, 5.076, 10.406], [4.683, 7.5, 6.542], [5.706, 1.906, 5.935], [0.191, 9.733, 6.549], [2.17, 0.05, 5.19], [8.631, 1.666, 6.143], [6.689, 6.612, 10.682], [5.696, 5.707, 11.661], [9.533, 9.768, 7.692], [5.258, 7.181, 19.217], [4.379, 6.017, 5.929], [9.812, 3.869, 11.439], [1.183, 1.844, 6.768], [1.637, 0.274, 10.894], [8.08, 5.739, 10.994], [8.036, 0.092, 12.525], [5.341, 3.475, 5.67], [5.681, 10.011, 9.161], [3.83, 5.631, 11.519], [3.704, 10.429, 7.445], [3.813, 7.754, 7.898], [3.358, 1.769, 12.301], [0.076, 6.262, 10.419], [9.352, 4.511, 7.336], [2.787, 3.875, 6.032], [7.292, 6.166, 15.857], [4.206, 8.718, 5.552], [10.267, 6.366, 14.675], [10.163, 9.908, 9.23], [0.936, 5.859, 15.685], [7.71, 9.264, 13.353], [7.685, 1.347, 13.563], [7.197, 1.58, 5.392], [6.371, 8.187, 11.16], [3.162, 4.418, 9.003], [10.234, 7.925, 14.263], [8.646, 0.603, 7.385], [3.593, 4.313, 10.531], [1.56, 3.396, 6.979], [2.054, 3.38, 8.525], [3.109, 7.168, 9.164], [10.27, 5.6, 13.276], [1.179, 7.288, 11.004], [3.212, 0.698, 11.115], [4.294, 9.914, 11.429], [7.62, 7.162, 7.691], [9.89, 1.242, 5.149], [4.726, 0.668, 8.475], [5.795, 9.687, 10.744], [8.8, 3.533, 13.853], [8.622, 8.436, 7.688], [0.169, 10.015, 10.801], [6.906, 6.767, 9.089], [3.859, 1.291, 9.704], [7.294, 5.555, 17.37], [9.582, 4.357, 8.932], [0.354, 4.46, 6.7], [0.367, 8.576, 11.587], [4.675, 0.869, 5.215], [4.265, 4.461, 6.384], [1.684, 10.315, 20.123], [3.661, 10.243, 5.82], [4.206, 6.81, 10.294], [8.454, 5.859, 7.107], [7.161, 2.854, 16.131], [5.608, 1.663, 7.552], [8.899, 6.005, 15.513], [6.298, 7.531, 6.804], [5.503, 5.262, 21.12], [6.723, 1.658, 24.848], [2.4, 7.359, 17.291], [5.285, 1.656, 23.322], [3.603, 0.19, 20.585], [0.04, 5.152, 23.318], [6.397, 10.405, 23.036], [9.168, 5.151, 24.786], [3.871, 6.912, 22.843], [0.035, 1.656, 23.319], [1.028, 3.307, 13.433], [5.282, 8.658, 23.328], [3.869, 10.41, 22.84], [7.87, 10.405, 24.42], [9.129, 3.396, 22.835], [1.525, 3.56, 20.502], [7.873, 6.904, 24.421], [7.874, 3.401, 24.418], [6.765, 7.645, 15.689], [10.004, 0.497, 14.512], [3.912, 8.662, 24.8], [4.739, 3.385, 20.547], [5.368, 3.969, 18.641], [9.123, 6.906, 22.836], [1.294, 8.78, 18.554], [9.578, 6.819, 20.489], [1.471, 8.657, 24.848], [10.499, 4.97, 21.194], [2.62, 6.906, 24.425], [8.77, 3.356, 20.665], [6.406, 3.405, 23.027], [5.072, 1.519, 21.272], [9.887, 2.607, 16.092], [9.902, 10.46, 20.445], [1.157, 3.404, 23.027], [6.729, 5.152, 24.848], [6.343, 8.944, 19.888], [2.729, 10.25, 17.552], [4.955, 8.715, 21.267], [2.622, 3.404, 24.422], [3.047, 4.884, 20.58], [7.799, 10.349, 20.036], [1.149, 6.906, 23.034], [10.098, 9.839, 18.681], [1.147, 10.407, 23.034], [6.555, 5.634, 19.244], [2.618, 10.407, 24.424], [9.164, 8.656, 24.791], [10.418, 1.943, 21.111], [3.849, 6.802, 20.69], [3.913, 1.657, 24.797], [3.878, 3.403, 22.839], [5.12, 3.913, 16.29], [6.398, 6.907, 23.037], [1.476, 5.154, 24.848], [0.034, 8.657, 23.32], [5.289, 5.154, 23.324], [5.043, 10.309, 19.145], [4.625, 1.994, 17.196], [10.24, 8.625, 21.208], [9.12, 10.407, 22.834], [6.882, 3.009, 20.436], [4.785, 10.183, 15.524], [6.724, 8.655, 24.851], [0.056, 7.054, 18.844], [0.659, 9.2, 16.488], [1.471, 1.66, 24.849], [3.493, 7.174, 14.726], [2.978, 3.122, 13.754], [3.009, 2.199, 20.185], [3.917, 5.155, 24.793], [9.163, 1.651, 24.793], [1.938, 8.073, 9.766], [6.822, 0.261, 11.4], [2.316, 6.445, 11.825], [3.13, 4.272, 15.657], [9.879, 4.567, 17.515], [3.866, 4.741, 12.933], [7.693, 7.417, 19.98], [8.108, 0.502, 16.407], [2.962, 6.233, 16.065], [2.382, 5.805, 8.711], [8.501, 5.113, 19.717], [6.957, 1.539, 18.413], [2.514, 7.91, 19.972], [8.51, 1.832, 15.346], [8.959, 2.564, 18.87], [2.573, 1.556, 15.297], [0.476, 9.532, 14.799], [1.046, 3.868, 18.724], [2.033, 9.664, 14.116], [5.689, 8.593, 14.035], [6.36, 5.137, 14.974], [6.484, 3.723, 13.083], [4.526, 5.826, 16.885], [9.458, 0.202, 11.691], [4.962, 2.867, 14.537], [3.639, 0.7, 16.389]]}, "structure_after_r2SCAN": {"cell_angstrom": [10.5, 10.5, 30.0], "elements": "Si O O Si Si Si Si O O Si Si O Si O O O O O O Si O O Si O O O O Si O Si O Si O O O O O O Si O O O Si O Si O Si Si O Si O Si Si O O Si O O O O O O O Si O Si O O O O O O O O O Hf Hf Hf O O O Hf O Hf O Hf O Hf Hf Hf O O O Hf O O Hf Hf O O Hf Hf O O O Hf O O Hf O O Hf O O O O O Hf Hf O O Hf O O Hf O O Hf Hf O O O O O O O O O O O Hf O O O O O O O La O O O Mo O O La O Mo O O Mo O O La O La O O O Mo", "tags": "00011000001101010111011001100101111101110100111110001101111001001010101012121222221222212211211211212121112211121121212211221222211121121121112211111111111111111111111111", "positions_angstrom": [[0.76, 0.581, 5.843], [4.452, 4.374, 8.009], [8.65, 3.185, 6.732], [10.454, 4.089, 12.966], [9.573, 5.135, 10.366], [4.683, 7.5, 6.542], [5.706, 1.906, 5.935], [0.191, 9.733, 6.549], [2.17, 0.05, 5.19], [8.631, 1.666, 6.143], [6.745, 6.64, 10.676], [5.761, 5.73, 11.618], [9.533, 9.768, 7.692], [6.027, 7.154, 18.905], [4.379, 6.017, 5.929], [10.005, 3.963, 11.398], [1.183, 1.844, 6.768], [1.747, 0.37, 10.844], [8.141, 5.737, 11.025], [8.251, 0.195, 12.446], [5.341, 3.475, 5.67], [5.738, 10.049, 9.165], [3.842, 5.737, 11.501], [3.704, 10.429, 7.445], [3.813, 7.754, 7.898], [3.544, 1.901, 12.252], [0.052, 6.399, 10.296], [9.352, 4.511, 7.336], [2.787, 3.875, 6.032], [7.835, 6.28, 15.719], [4.206, 8.718, 5.552], [10.733, 6.558, 14.452], [10.218, 9.951, 9.182], [1.469, 6.045, 15.36], [8.105, 9.314, 13.228], [7.992, 1.451, 13.493], [7.197, 1.58, 5.392], [6.481, 8.227, 11.155], [3.168, 4.422, 9.017], [10.69, 8.112, 14.1], [8.646, 0.603, 7.385], [3.594, 4.378, 10.556], [1.56, 3.396, 6.979], [2.054, 3.38, 8.525], [3.12, 7.194, 9.167], [10.588, 5.72, 13.118], [1.172, 7.388, 10.936], [3.318, 0.763, 11.126], [4.392, 9.983, 11.407], [7.62, 7.162, 7.691], [9.89, 1.242, 5.149], [4.726, 0.668, 8.475], [5.88, 9.743, 10.747], [9.19, 3.627, 13.845], [8.622, 8.436, 7.688], [0.279, 10.131, 10.718], [6.96, 6.759, 9.096], [3.919, 1.349, 9.691], [7.802, 5.43, 17.11], [9.582, 4.357, 8.932], [0.354, 4.46, 6.7], [0.393, 8.694, 11.512], [4.675, 0.869, 5.215], [4.265, 4.461, 6.384], [2.607, 10.415, 19.785], [3.661, 10.243, 5.82], [4.233, 6.89, 10.298], [8.454, 5.859, 7.107], [7.52, 2.97, 15.943], [5.608, 1.663, 7.552], [9.454, 6.206, 15.407], [6.298, 7.531, 6.804], [6.187, 5.475, 20.879], [7.534, 1.864, 24.526], [3.013, 7.296, 17.136], [6.096, 1.863, 23.0], [4.44, 0.337, 20.275], [0.851, 5.358, 22.996], [7.208, 10.612, 22.713], [9.978, 5.357, 24.464], [4.682, 7.118, 22.52], [0.846, 1.862, 22.997], [1.318, 3.386, 13.394], [6.093, 8.864, 23.006], [4.68, 10.616, 22.517], [8.681, 10.611, 24.098], [9.94, 3.603, 22.512], [2.321, 3.666, 20.328], [8.684, 7.111, 24.098], [8.684, 3.608, 24.096], [7.375, 7.807, 15.796], [10.301, 0.61, 14.484], [4.722, 8.868, 24.478], [5.422, 3.623, 20.277], [5.866, 4.061, 18.37], [9.934, 7.113, 22.513], [2.079, 8.924, 18.289], [10.384, 7.03, 20.159], [2.282, 8.863, 24.525], [11.268, 5.172, 20.912], [3.431, 7.113, 24.102], [9.722, 3.609, 20.31], [7.217, 3.611, 22.704], [6.038, 1.768, 20.833], [10.229, 2.681, 16.097], [10.531, 10.709, 20.034], [1.967, 3.61, 22.705], [7.539, 5.359, 24.526], [7.055, 8.916, 19.44], [3.596, 10.231, 17.298], [5.749, 8.868, 20.911], [3.433, 3.611, 24.099], [3.753, 5.035, 20.29], [8.514, 10.257, 19.681], [1.96, 7.113, 22.712], [10.945, 10.069, 18.339], [1.958, 10.614, 22.711], [7.446, 5.588, 19.071], [3.429, 10.614, 24.102], [9.974, 8.863, 24.468], [11.278, 2.099, 20.892], [4.625, 6.944, 20.36], [4.724, 1.863, 24.474], [4.689, 3.609, 22.516], [5.686, 4.074, 16.123], [7.209, 7.114, 22.714], [2.287, 5.36, 24.525], [0.845, 8.864, 22.998], [6.1, 5.36, 23.001], [5.848, 10.386, 18.807], [5.212, 2.073, 16.946], [11.01, 8.822, 20.869], [9.93, 10.614, 22.511], [7.734, 3.732, 20.031], [5.27, 10.404, 14.998], [7.534, 8.862, 24.528], [0.74, 7.312, 18.48], [1.616, 9.376, 16.15], [2.282, 1.866, 24.526], [3.899, 7.475, 14.478], [3.288, 3.261, 13.694], [3.774, 2.341, 20.012], [4.728, 5.362, 24.47], [9.974, 1.858, 24.471], [1.953, 8.143, 9.699], [6.932, 0.291, 11.421], [2.299, 6.549, 11.759], [3.554, 4.407, 15.666], [10.741, 4.776, 17.035], [3.868, 4.991, 12.971], [8.454, 7.402, 19.685], [8.418, 0.621, 16.375], [3.543, 6.362, 15.77], [2.399, 5.819, 8.745], [9.498, 5.204, 19.123], [7.444, 1.675, 18.394], [3.212, 7.95, 19.694], [8.881, 1.903, 15.285], [9.608, 2.146, 19.045], [2.988, 1.693, 15.235], [0.952, 9.738, 14.551], [1.399, 3.843, 18.706], [2.266, 10.094, 13.49], [6.206, 8.442, 13.988], [6.95, 5.39, 14.655], [6.987, 3.786, 12.908], [5.202, 6.054, 16.423], [9.614, 0.408, 11.57], [5.354, 3.115, 14.336], [4.243, 0.823, 16.099]]}, "run_times": ["melt and quench of 2 cells with the learned potential PET-MAD, 64 runs (170 atoms): 2,538 to 6,444 s each on 4 vCPUs (AMD EPYC, Intel Xeon).", "r²SCAN relaxation, 128 runs (170 atoms): 143 to 1,009 s each on 16 vCPUs (AMD EPYC, Intel Xeon).", "HSE06 single point, 4 runs (170 atoms): 505 to 1,265 s each on 16 vCPUs (AMD EPYC, Intel Xeon)."]}